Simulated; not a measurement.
{"formula": "Rh5Pt7", "space_group": "C2/m", "property": "relaxed structure and formation energy", "method": {"name": "r²SCAN", "program": "dft", "known_error": "On alloys and other crystals with few anions or none in our tests, it missed measured formation enthalpies by 0.05 eV per atom and volumes by 1.5% on average. Its competing phases and elements may have used any of our builds. Put on one zero, their energies agreed within 0.13 meV per atom in nine of ten, but about one magnetic run in fifty ended in another state."}, "notes": ["A learned potential took the relaxation's first steps, and DFT finished it. No distortion of lower symmetry was looked for, except any that an order of spins or orbitals brings, so the crystal may be unstable against one.", "The values with spin–orbit coupling rest on a further run, with no atom moved and the spins started along c. All the others leave it out.", "The hull is built from a list of measured and predicted phases of these elements, in the same method. Most of those were relaxed by a learned potential and then loosely by DFT, which in a few left the potential's cell as it was.", "In our tests the cohesive energies of 22 transition metals missed by 0.4 eV per atom on average, and a compound carries its elements' errors in proportion.", "The states at the Fermi level are averaged over about 0.1 eV.", "A label such as Rh1 counts that element's sites, in the structure's order.", "The formation energy is relative to fcc Rh and fcc Pt.", "The magnetic orders were compared without spin–orbit coupling, which is strong on Rh, and can change which is lowest.", "r²SCAN can give a metal moments that are too large, or that the real one lacks, and can choose the wrong order."], "structure": {"cell": {"a": 11.68, "b": 3.892, "c": 8.687, "beta": 116.53}, "sites": [["Rh", "2a", 0, 0, 0], ["Rh", "4i", 0.0821, 0, 0.7478], ["Rh", "4i", 0.1677, 0, 0.4999], ["Pt", "2d", 0, 0.5, 0.5], ["Pt", "4i", 0.2515, 0, 0.2522], ["Pt", "4i", 0.3351, 0, 0.0004], ["Pt", "4i", 0.4173, 0, 0.7473]], "relaxed_in": "r²SCAN", "before_relaxation": {"source": "a guess, made by putting other elements into another crystal's structure, and relaxing or resizing it with learned potentials", "space_group": "C2/m", "cell": {"a": 11.699, "b": 3.865, "c": 8.722, "beta": 116.71}, "sites": [["Rh", "2a", 0, 0, 0], ["Rh", "4i", 0.0822, 0, 0.7465], ["Rh", "4i", 0.1665, 0, 0.4991], ["Pt", "2d", 0, 0.5, 0.5], ["Pt", "4i", 0.2506, 0, 0.2523], ["Pt", "4i", 0.3346, 0, 0.0007], ["Pt", "4i", 0.4171, 0, 0.7473]]}}, "values": {"formation_energy_eV_per_atom": -0.025, "energy_above_hull_meV_per_atom": 3, "cohesive_energy_eV_per_atom": 5.61, "band_gap_eV": 0.0, "states_at_fermi_level_per_eV_per_atom": 1.54, "unenhanced_sommerfeld_coefficient_mJ_per_K2_per_mol_of_atoms": 3.62, "density_g_per_cm3": 17.67, "volume_Å3_per_atom": 14.72, "magnetic_order": "ferromagnetic", "kind_of_order_is_decided_in_this_method": true, "net_moment_μB_per_formula_unit": 6.09, "formation_energy_with_spin_orbit_eV_per_atom": -0.03, "band_gap_with_spin_orbit_eV": 0.0, "states_at_fermi_level_with_spin_orbit_per_eV_per_atom": 1.51, "dimensions_of_bonding": 3, "is_polar": false, "nearest_neighbours_Å": {"Pt–Pt": 2.72, "Rh–Pt": 2.73}, "neighbours": {"Rh1": "10 Pt (4 at 2.74 and 6 at 2.77 Å) and 2 Rh at 2.76 Å [cuboctahedron]", "Rh2": "9 Pt at 2.74 to 2.79 Å and 3 Rh (2 at 2.75 and 1 at 2.76 Å) [cuboctahedron]", "Rh3": "8 Pt (1 at 2.73, 5 at 2.74 and 2 at 2.76 Å) and 4 Rh (2 at 2.73 and 2 at 2.75 Å) [cuboctahedron]", "Pt1": "4 Pt (2 at 2.72 and 2 at 2.73 Å) and 8 Rh (4 at 2.74 and 4 at 2.76 Å) [cuboctahedron]", "Pt2": "6 Rh at 2.73 to 2.77 Å and 6 Pt (1 at 2.73, 2 at 2.76 and 3 at 2.77 Å) [cuboctahedron]", "Pt3": "5 Rh (2 at 2.74, 2 at 2.76 and 1 at 2.79 Å) and 7 Pt at 2.74 to 2.78 Å [cuboctahedron]", "Pt4": "5 Pt at 2.72 to 2.77 Å and 7 Rh (5 at 2.74 and 2 at 2.77 Å) [cuboctahedron]"}, "lowest_mixture_of_other_formulas": [{"formula": "RhPt2", "space_group": "Immm", "share_of_atoms": 0.5, "formation_energy_eV_per_atom": -0.028, "structure_is_from": "Alexandria"}, {"formula": "RhPt", "space_group": "I4_1/amd", "share_of_atoms": 0.5, "formation_energy_eV_per_atom": -0.029, "structure_is_from": "Alexandria"}], "energy_above_that_mixture_meV_per_atom": 3}, "notes_on_the_results": {"notes": ["Another structure of this formula, one from Alexandria in space group Cm, lies 2 meV per atom above the crystal, which counts as a tie, and has nearly the same volume.", "The relaxed crystal is itself among the listed phases, one built by analogy with a form of Mo₂Rh₅Pt₅."]}, "run_times": {"relaxation_and_ground_state": ["The learned potential PET-MAD, first guess at the structure, which DFT may not use (12 atoms): 8 s on 4 vCPUs (AMD EPYC).", "r²SCAN single point, 2 runs (12 atoms): 18 s (200 k-points, light settings) and 22 s (54 k-points, spin-polarised) on 4 vCPUs (AMD EPYC).", "r²SCAN single point, 14 runs (12 atoms): from 11 s (200 k-points, spin-polarised, light settings) to 28 s (525 k-points, spin-polarised) on 16 vCPUs (AMD EPYC), summing to 3.5 min.", "r²SCAN relaxation, 3 runs (12 atoms): from 8 s (240 k-points, 5 steps) to 46 s (525 k-points, spin-polarised, 4 steps) on 16 vCPUs (AMD EPYC), summing to 79 s.", "r²SCAN single point with band energies (12 atoms, 525 k-points, bands at 314 k-points, spin-polarised): 69 s on 16 vCPUs (AMD EPYC).", "r²SCAN single point with density of states (12 atoms, 108 k-points, 864-point k-mesh for the density of states, spin-polarised): 30 s on 16 vCPUs (AMD EPYC).", "r²SCAN+SOC single point with density of states (12 atoms, 108 k-points, 864-point k-mesh for the density of states): 81 s on 16 vCPUs (AMD EPYC).", "Together these used 2.1 vCPU-hours."]}}